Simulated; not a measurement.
{"formula": "Ba2MnO3F", "space_group": "P4/nmm", "property": "lattice thermal conductivity", "of": {"temperature_K": 300}, "method": {"name": "the phonons' Boltzmann equation with three-phonon, four-phonon and isotope scattering but none by electrons or spins, and wave-like tunnelling between branches, on forces from r²SCAN+U", "program": "The DFT code, phono3py 4.13 and FourPhonon 1.3, with our own scripts for the force constants", "known_error": "In our test on six metals, against the lattice's part in published calculations that have the electrons' scattering, three came within 15% and three were about 2 to 4 times too high, and four carbides and nitrides that we checked for their high values were 4 to 9 times too high."}, "notes": ["The crystal is taken as perfectly ordered, and any mixing of its elements on one kind of site, as in a solid solution, would usually lower the conductivity, and greatly if their masses differ widely.", "The conductivity is a mean over directions, for the perfect lattice as it is at 0 K, whether or not that survives to this temperature.", "The force constants were fitted to the forces in 72 randomly displaced supercells, without the long-range forces of Born charges, which need a gap.", "The forces are those of the ferromagnetic state that was calculated, at 0 K. Heat that the spins carry is left out, and so is their scattering of phonons. That scattering would lower the lattice's part, above all where the spins are disordered.", "The strongest bonds set the cubic forces' share, which says little of a loosely held atom.", "The carriers' medians are weighted by the heat that each mode carries, and that of the free path needn't be the product of the other two. These medians follow whichever modes still carry the heat, so more scattering can raise them.", "The carriers' speed along a direction is only its part that way, and the figures that name no direction are of the mean.", "Branches are counted from the lowest at each wavevector.", "The phonons' mesh has 507 wavevectors, and a listed mode's share of the heat is that of all its equivalent wavevectors together. The modes nearest Γ also stand for the longer waves that the mesh misses, so their shares, and those of the lowest frequencies, depend on the mesh.", "Tunnelling between branches is in the conductivity, and is left out of the shares of the heat and of the medians.", "An element's sites are numbered in the order in which the structure lists them.", "The heat capacity and the diffusivity too are the vibrations' alone.", "The supercells' electrons are smeared by 0.2 eV, which weakens any anomaly that comes from the Fermi surface.", "Wavevectors q are in the reciprocal axes of the conventional cell.", "The remaining notes are on the crystal's structure and ground state.", "r²SCAN+U can choose the wrong magnetic order, or give one to a crystal that really has none."], "caution": "Some of these results are doubtful; see the notes after them.", "structure": {"origin_choice": 2, "cell": {"a": 3.929, "c": 14.29}, "sites": [["Ba", "2c", 0.25, 0.25, 0.1013], ["Ba", "2c", 0.25, 0.25, 0.3777], ["Mn", "2c", 0.25, 0.25, 0.77], ["O", "2c", 0.25, 0.25, 0.9109], ["O", "4f", 0.75, 0.25, 0.2507], ["F", "2c", 0.25, 0.25, 0.5705]], "relaxed_in": "r²SCAN+U (U = 1.7 eV on Mn)", "starting_structure": "a calculated one from the Open Quantum Materials Database"}, "values": {"conductivity_W_per_m_K": 3.3, "conductivity_by_axis_W_per_m_K": {"a": 4.0, "b": 4.0, "c": 1.9}, "isotopically_pure_conductivity_W_per_m_K": 3.3, "conductivity_in_100_nm_grains_W_per_m_K": 2.7, "conductivity_by_axis_within_one_100_nm_grain_W_per_m_K": {"a": 3.4, "b": 3.4, "c": 1.2}, "frequency_below_which_heat_is_carried_in_100_nm_grains_cm-1": {"50%": 76, "90%": 274}, "percent_of_heat_by_the_lowest_three_branches_in_100_nm_grains": 44, "lattice_thermal_diffusivity_mm2_per_s": 1.4, "isochoric_heat_capacity_MJ_per_m3_K": 2.34, "heat_carriers": {"median_free_path_nm": 12, "median_speed_km_per_s": 2.3, "median_lifetime_ps": 5.1, "percent_of_heat_capacity_that_carries_half_the_heat": 1.7}, "heat_carriers_along_the_best_direction": {"median_speed_km_per_s": 1.9, "median_lifetime_ps": 4.3, "percent_of_heat_capacity_that_carries_half_the_heat": 1.6}, "heat_carriers_along_the_worst_direction": {"median_speed_km_per_s": 2.0, "median_lifetime_ps": 15, "percent_of_heat_capacity_that_carries_half_the_heat": 0.15}, "frequency_below_which_heat_is_carried_cm-1": {"50%": 61, "90%": 254}, "percent_of_heat_by_frequency_cm-1": {"0 to 50": 41, "50 to 100": 32, "100 to 150": 8, "150 to 200": 2, "200 to 250": 6, "250 to 300": 4, "300 to 350": 3, "over 350": 4}, "percent_of_heat_by_branch": {"1": 21, "2": 20, "3": 12, "4": 6, "5": 9, "6": 3, "7 to 42": 29}, "modes_that_carry_the_most_heat": [{"branch": 1, "at": "q = (1/13, 0, 0)", "equivalent_wavevectors": 4, "frequency_cm-1": 16, "speed_km_per_s": 2.6, "lifetime_ps": 70, "percent_of_heat": 4.0}, {"branch": 2, "at": "q = (1/13, 0, 1/3)", "equivalent_wavevectors": 8, "frequency_cm-1": 29, "speed_km_per_s": 3.0, "lifetime_ps": 22, "percent_of_heat": 3.3}, {"branch": 5, "at": "q = (1/13, 0, 1/3)", "equivalent_wavevectors": 8, "frequency_cm-1": 49, "speed_km_per_s": 3.5, "lifetime_ps": 14, "percent_of_heat": 2.9}, {"branch": 2, "at": "q = (1/13, 0, 0)", "equivalent_wavevectors": 4, "frequency_cm-1": 23, "speed_km_per_s": 3.4, "lifetime_ps": 29, "percent_of_heat": 2.8}, {"branch": 3, "at": "q = (1/13, 0, 0)", "equivalent_wavevectors": 4, "frequency_cm-1": 32, "speed_km_per_s": 4.7, "lifetime_ps": 13, "percent_of_heat": 2.5}, {"branch": 2, "at": "q = (0, 0, 1/3)", "equivalent_wavevectors": 2, "frequency_cm-1": 18, "speed_km_per_s": 2.2, "lifetime_ps": 94, "percent_of_heat": 2.5}, {"branch": 1, "at": "q = (0, 0, 1/3)", "equivalent_wavevectors": 2, "frequency_cm-1": 18, "speed_km_per_s": 2.2, "lifetime_ps": 94, "percent_of_heat": 2.5}, {"branch": 3, "at": "q = (0, 0, 1/3)", "equivalent_wavevectors": 2, "frequency_cm-1": 36, "speed_km_per_s": 4.4, "lifetime_ps": 18, "percent_of_heat": 2.0}], "heat_capacity_weighted_anharmonic_linewidth_percent_of_frequency": 3.7, "cubic_forces_at_classical_thermal_displacements_percent_of_harmonic": 19, "four_phonon_percent_of_heat_carrying_phonons_scattering": 5, "tunnelling_percent_of_conductivity": 9}, "ground_state": {"method": "r²SCAN+U", "program": "dft", "energy_above_hull_meV_per_atom": 22, "magnetic_order": "ferromagnetic", "kind_of_order_is_decided_in_this_method": false}, "notes_on_the_results": {"notes": ["In r²SCAN+U the crystal has no gap, or one of under 0.1 eV. Heat that electrons carry, which is most of a good metal's, is left out, and so is their scattering of phonons. In our test, InAs, InSb and black phosphorus, whose calculated gaps are under 0.1 eV, came within 13% of their measured conductivities. Cu, TiC and θ-TaN came within 15% of the lattice's part in published calculations that have that scattering, but W was 4 times as high. Al was about 2 to 3.5 times as high as published even without it. TiN, HfN, TaC and NbC, which were checked for their high values, were 4 to 9 times as high as published lattice parts.", "The conductivity would be 6% higher without four-phonon scattering, and 1% lower in the relaxation-time approximation.", "Our own correction for the longest sound waves, which phono3py's mesh samples poorly, gives 11% of the conductivity.", "The grains' walls are taken to scatter every phonon. The conductivity in grains includes 0.31 W/(m K) of tunnelling, which was calculated again with the walls' scattering added to the modes' widths. The values by axis within one grain include tunnelling.", "Tunnelling isn't calculated again for the mean values without four-phonon scattering and with one isotope of each element, but is held at 0.31 W/(m K).", "By the fitted force constants, the lowest optical mode at Γ is 44 cm⁻¹, moving the atoms mostly perpendicular to c, with 70% of its kinetic energy on Ba (44% on Ba2 and 25% on Ba1), 15% on Mn and 12% on O; and the lowest mode of the waves that double the cell, at Z, is 24 cm⁻¹, moving the atoms mostly perpendicular to c, with 71% of its kinetic energy on Ba (44% on Ba1 and 27% on Ba2), 15% on Mn and 13% on O. Under 40 cm⁻¹ the fit can be off by tens of cm⁻¹, and can hide a weak instability. A mode can be low because its atoms are heavy, so these shares needn't show which atom is held most loosely.", "A separate calculation of its harmonic spectrum, by frozen waves, found no imaginary mode at its own wavevectors.", "The remaining notes are on the crystal's structure and ground state.", "The magnetic order is undecided, since the lowest states are too close to rank with confidence.", "The Mn ions lie on a symmetry axis and, by a rough count from the net moment, may have their d level partly filled, and no run started from a Jahn–Teller distortion that alternates from ion to ion. So r²SCAN+U could have missed a gap that needs such a distortion, or an order of the orbitals or charges.", "The crystal comes out as a metal with its U, which suits insulators: a U favours moments, and an order of charges or orbitals that would open a gap can be missed."]}, "run_times": {"this_property": ["Drawing of randomly displaced supercells: 1 s on 4 vCPUs (Intel Xeon).", "r²SCAN+U single point, 76 runs (spin-polarised): from 35 s (42 atoms, 30 k-points) to 3.2 min (70 atoms, 48 k-points) on 16 vCPUs (AMD EPYC), summing to 1.8 h.", "phono3py and FourPhonon, phonon Boltzmann transport with three-phonon scattering and randomly sampled four-phonon processes, after a fit of force constants to given forces (14 atoms, 507 three-phonon q-points): 2.5 min on 16 vCPUs (AMD EPYC).", "Together these used 30 vCPU-hours."]}}